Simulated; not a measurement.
{"formula": "Li2CeBiS4", "space_group": "P2/m", "property": "relaxed structure and formation energy", "method": {"name": "r²SCAN", "program": "dft", "known_error": "On compounds other than oxides and halides in our tests, it missed measured formation enthalpies by 0.06 eV per atom and volumes by 1.6% on average. Its competing phases and elements may have used any of our builds. Put on one zero, their energies agreed within 0.13 meV per atom in nine of ten, but about one magnetic run in fifty ended in another state."}, "notes": ["A learned potential took the relaxation's first steps, and DFT finished it. No distortion of lower symmetry was looked for, except any that an order of spins or orbitals brings, so the crystal may be unstable against one.", "The hull is built from a list of measured and predicted phases of these elements, in the same method. Most of those were relaxed by a learned potential and then loosely by DFT, which in a few left the potential's cell as it was.", "Without spin–orbit coupling, which lowers free atoms of Tl, Pb, Bi and Po, the cohesive energy is too high.", "A label such as Li1 counts that element's sites, in the structure's order.", "The formation energy is relative to bcc Li, fcc Ce, rhombohedral Bi and orthorhombic S₈.", "Our list of phases has no other structure of this formula, so none was compared.", "r²SCAN leaves the 4f electron of trivalent Ce at the Fermi level, which can make an insulator a metal. A partly filled 4f shell has several states in r²SCAN, and a calculation can end in one that is up to 0.1 eV per atom above the lowest.", "Beside the open 4f shell of trivalent Ce, Eu or Yb, the gap in r²SCAN usually opens at the 4f levels, and was 4 to 8 times too narrow in our tests on five oxides.", "r²SCAN can choose the wrong magnetic order, or give one to a crystal that really has none.", "The moment on Ce is the spin alone, without the orbital moment, which opposes the spin and is usually larger."], "caution": "Some of these results are doubtful; see the notes after them.", "values": {"formation_energy_eV_per_atom": -1.451, "energy_above_hull_meV_per_atom": 19, "cohesive_energy_eV_per_atom": 4.1, "band_gap_eV": 0.7, "gap_is_direct": false, "least_direct_gap_eV": 0.84, "density_g_per_cm3": 4.62, "volume_Å3_per_atom": 22.06, "magnetic_order": "ferromagnetic", "kind_of_order_is_decided_in_this_method": false, "net_moment_μB_per_formula_unit": 1.0, "dimensions_of_bonding": 3, "is_polar": false, "nearest_neighbours_Å": {"Li–S": 2.76, "Bi–S": 2.82, "Ce–S": 2.84}, "neighbours": {"Li1": "6 S (4 at 2.78 and 2 at 2.80 Å) [LiS₆ octahedron, angles 86 to 94°]", "Li2": "6 S (2 at 2.76 and 4 at 2.77 Å) [LiS₆ octahedron, angles 87 to 93°]", "Ce": "6 S (4 at 2.84 and 2 at 2.85 Å) [CeS₆ octahedron]", "Bi": "6 S (2 at 2.82 and 4 at 2.83 Å) [BiS₆ octahedron]", "S1": "3 Li (2 at 2.77 and 1 at 2.80 Å), 1 Bi at 2.82 Å and 2 Ce at 2.84 Å", "S2": "3 Li (1 at 2.76 and 2 at 2.78 Å), 2 Bi at 2.83 Å and 1 Ce at 2.85 Å"}, "shortest_distances_of_other_pairs_Å": {"Li–Ce": 3.9, "Li–Bi": 3.9}, "lowest_mixture_of_other_formulas": [{"formula": "LiBiS2", "space_group": "R-3m", "share_of_atoms": 0.5, "formation_energy_eV_per_atom": -0.849, "structure_is_from": "the Materials Project"}, {"formula": "LiCeS2", "space_group": "Pnma", "share_of_atoms": 0.5, "formation_energy_eV_per_atom": -2.09, "structure_is_by_analogy": true}], "energy_above_that_mixture_meV_per_atom": 19}, "structure": {"cell": {"a": 6.68, "b": 4.036, "c": 6.985, "beta": 110.4}, "sites": [["Li", "1a", 0, 0, 0], ["Li", "1f", 0, 0.5, 0.5], ["Ce", "1e", 0.5, 0.5, 0], ["Bi", "1g", 0.5, 0, 0.5], ["S", "2m", 0.2422, 0, 0.7446], ["S", "2n", 0.2401, 0.5, 0.2491]], "relaxed_in": "r²SCAN", "before_relaxation": {"source": "a calculated one from the Alexandria database", "space_group": "P2/m", "cell": {"a": 6.652, "b": 4.053, "c": 6.963, "beta": 110.27}, "sites": [["Li", "1a", 0, 0, 0], ["Li", "1f", 0, 0.5, 0.5], ["Ce", "1e", 0.5, 0.5, 0], ["Bi", "1g", 0.5, 0, 0.5], ["S", "2m", 0.2422, 0, 0.749], ["S", "2n", 0.2392, 0.5, 0.2477]]}}, "notes_on_the_results": {"notes": ["Through its 6 S, Li1 shares edges with 6 Li, 4 Ce and 2 Bi, and corners with 6 Bi. Through its 6 S, Li2 shares edges with 6 Li, 2 Ce and 4 Bi, and corners with 6 Ce. Through its 6 S, Ce shares edges with 6 Li, 2 Ce and 4 Bi, and corners with 6 Li. Through its 6 S, Bi shares edges with 6 Li, 4 Ce and 2 Bi, and corners with 6 Li.", "The magnetic order is undecided, since the lowest states are too close to rank with confidence.", "The magnetic order is in doubt, since the runs that ranked the orders may have filled the orbitals differently.", "The band gap runs from the top of the valence bands at the zone-boundary point k = (0, 0.5, 0.5) in the majority spin to the bottom of the conduction bands at Γ in the other. The least direct gap within one spin lies at the zone-boundary point k = (0.5, 0, 0). The calculation leaves out spin–orbit coupling, which may narrow or close its gap. In our tests on 266 insulators with bismuth, it took 0.45 eV off the gap in the median, and up to 1.7. Here k is in the reciprocal axes of the conventional cell.", "Its bands and formation energy have no values with spin–orbit coupling, since the further runs for that didn't find the crystal's gap again, even without the coupling. In r²SCAN their gaps are 0.19 eV with it and 0.48 eV without it, on their own k-mesh."]}, "run_times": {"relaxation_and_ground_state": ["The learned potential PET-MAD, first guess at the structure, which DFT may not use (8 atoms): 7 s on 4 vCPUs (AMD EPYC).", "r²SCAN single point, 7 runs (8 atoms, spin-polarised): from 38 s (54 k-points) to 2.6 min (120 k-points, light settings) on 4 vCPUs (Intel Xeon), summing to 9.1 min.", "r²SCAN single point, 9 runs (spin-polarised): from 9 s to 1.8 min (both of those: 16 atoms, 60 k-points, light settings) on 16 vCPUs (Intel Xeon), summing to 5.7 min.", "r²SCAN relaxation, 4 runs (spin-polarised): from 53 s (8 atoms, 120 k-points, 5 steps) to 96 s (16 atoms, 135 k-points, 4 steps) on 16 vCPUs (Intel Xeon), summing to 5.3 min.", "r²SCAN relaxation (16 atoms, 135 k-points, spin-polarised, 4 steps): 2.1 min on 32 vCPUs (Intel Xeon).", "r²SCAN single point (8 atoms, 120 k-points, light settings): 8 s on 4 vCPUs (Intel Xeon).", "r²SCAN single point with band energies, 3 runs (8 atoms, 224 k-points, spin-polarised): from 27 s (bands at 218 k-points) to 40 s (bands at 66 k-points) on 16 vCPUs, summing to 98 s.", "r²SCAN single point with band energies (8 atoms, 72 k-points, bands at 14 k-points, spin-polarised): 2.8 min on 4 vCPUs (Intel Xeon).", "r²SCAN+SOC single point with band energies, 2 runs (8 atoms, 72 k-points): 88 s (bands at 14 k-points) and 3.7 min (with a search for the band edges over many further k-points) on 16 vCPUs (Intel Xeon).", "Together these used 6.7 vCPU-hours."]}}